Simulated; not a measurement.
{"formula": "BaRhCu", "space_group": "P-6m2", "property": "electric field gradients and quadrupole couplings", "method": {"name": "r²SCAN", "program": "dft", "known_error": "In our tests on 74 crystals, 83 quadrupole couplings of various elements lay typically 10% from the measured ones, and within 25% four times in five, though small ones can be far off."}, "notes": ["The gradients are for atoms at rest. Vzz is the tensor's principal value of largest size. A coupling is the size of eQVzz/h, for the isotope's tabulated quadrupole moment Q (Stone, IAEA, INDC(NDS)-0833, 2021)."], "caution": "Some of these results are doubtful; see the notes after them.", "structure": {"cell": {"a": 4.219, "c": 4.653}, "sites": [["Ba", "1a", 0, 0, 0], ["Rh", "1d", "1/3", "2/3", 0.5], ["Cu", "1f", "2/3", "1/3", 0.5]], "relaxed_in": "r²SCAN", "starting_structure": "a calculated one from the Alexandria database"}, "values": {"sites": {"Ba": {"Vzz_1e21_V_per_m2": -13.4, "asymmetry": 0.0, "isotope": "137Ba", "quadrupole_coupling_size_MHz": 76.2, "highest_NQR_line_MHz": 38.1}, "Rh": {"Vzz_1e21_V_per_m2": -0.89, "asymmetry": 0.0}, "Cu": {"Vzz_1e21_V_per_m2": 0.97, "asymmetry": 0.0, "Vzz_axis": "along c", "isotope": "63Cu", "quadrupole_coupling_size_MHz": 5.17, "highest_NQR_line_MHz": 2.59}}}, "ground_state": {"method": "r²SCAN", "program": "dft", "energy_above_hull_meV_per_atom": 83, "magnetic_order": "none"}, "notes_on_the_results": {"notes": ["By Löwdin's projections, Cu's d orbitals hold 9.68 electrons, and dxy + dx²−y² − (dxz + dyz)/2 − dz² is −0.12, with z along the axis of Vzz. These counts move charge from anions to cations, so they compare only between sites with like neighbours, and to about 0.03 electron. A positive imbalance makes Vzz more positive, but uneven p orbitals, which aren't counted, often outweigh it.", "At Ba and Rh, a coarser mesh of k-points may change the gradient by up to a quarter, or by 0.04 × 10²¹ V/m² where it is small."]}, "run_times": {"this_property": ["r²SCAN single point with electric field gradients (3 atoms, 17,496 k-points): 38 s on 16 vCPUs (Intel Xeon).", "r²SCAN single point with electric field gradients (3 atoms, 6,498 k-points): 26 s on 4 vCPUs (AMD EPYC).", "r²SCAN single point (3 atoms, 3,584 k-points): 30 s on 4 vCPUs (Intel Xeon).", "Together these used 14 vCPU-minutes."]}}